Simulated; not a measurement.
{"formula": "Na4PtIn3O8", "space_group": "C2/m", "property": "band gap", "method": {"name": "HSE06, without phonons or spin–orbit coupling", "program": "dft", "known_error": "In our one test on a magnet of a 4d or 5d metal HSE06's gap was about 2 eV wider than the measured one, and in 44 magnetic insulators of 3d metals it missed by 0.7 eV on average."}, "notes": ["Spin–orbit coupling, which is left out, may change this gap.", "The remaining notes are on the crystal's structure and ground state.", "The magnetic orders were compared without spin–orbit coupling, which is strong on Pt, and can change which is lowest.", "r²SCAN can choose the wrong magnetic order, or give one to a crystal that really has none."], "caution": "The crystal's structure or ground state is in some doubt; see the notes after the results.", "structure": {"cell": {"a": 11.377, "b": 6.385, "c": 6.51, "beta": 123.97}, "sites": [["Na", "2a", 0, 0, 0], ["Na", "2b", 0, 0.5, 0], ["Na", "4e", 0.25, 0.25, 0], ["Pt", "2c", 0, 0, 0.5], ["In", "2d", 0, 0.5, 0.5], ["In", "4f", 0.25, 0.25, 0.5], ["O", "4i", 0.258, 0, 0.7311], ["O", "4i", 0.2649, 0, 0.284], ["O", "8j", 0.0133, 0.2376, 0.2957]], "relaxed_in": "r²SCAN", "starting_structure": "a calculated one from the Alexandria database"}, "values": {"band_gap_eV": 2.22, "gap_type": null, "least_direct_gap_eV": null, "band_gap_with_spin_orbit_eV": null, "sizes_of_the_largest_moments_within_atomic_spheres_μB": {"Pt": 0.5, "O": 0.17}}, "ground_state": {"method": "r²SCAN", "program": "dft", "energy_above_hull_meV_per_atom": 65, "band_gap_eV": 1.19, "band_gap_with_spin_orbit_eV": 1.08, "magnetic_order": "antiferromagnetic"}, "notes_on_the_results": {"notes": ["Whether the gap is direct is left open, since the calculated cell, of 32 atoms, is nearly 8 copies of a smaller one, whose bands it folds together.", "HSE06 with spin–orbit coupling isn't set up here for magnets. The change that the coupling makes in r²SCAN would leave a gap of 2.11 eV, but what it does to this partly filled shell there needn't hold in HSE06.", "The remaining notes are on the crystal's structure and ground state.", "The ground state's band edges weren't searched for again with spin–orbit coupling, so its gap with that may be too wide."]}, "run_times": {"this_property": ["HSE06 single point with band energies (32 atoms, 24 k-points, bands at 6 k-points, spin-polarised): 1.8 min on 16 vCPUs (Intel Xeon)."]}}